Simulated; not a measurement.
{"formula": "ScZrCu2", "space_group": "P4/mmm", "property": "optical response and colour of a metal", "method": {"name": "r²SCAN", "program": "dft", "known_error": "In our tests on 21 metals, its reflectance near 633 nm missed the measured one by 4 percentage points in the median, but by 19 to 28 in copper, TiN and AuAl₂, and in an earlier test by 38 in VN."}, "notes": ["The spectrum is that of independent particles, without local fields or spin–orbit coupling. The free electrons' damping isn't calculated, but taken as 0.1 eV. The transitions between bands are smeared by 0.1 eV, and their lifetimes, which would smooth peaks and dips, are left out.", "A reflectance is a flat surface's at normal incidence, and the colour is that of its mirror reflection in daylight. They and ε are means over polarisations. The film is free-standing and has that mean ε, and the sunlight is AM1.5G. The sphere is far smaller than the wavelength, and a value for a range is a mean over photon energy. The dip is the lowest clear local minimum from 390 to 750 nm, and its place is only rough.", "r²SCAN puts the filled d bands of Cu too high, so any transitions from them begin too low, in a true metal by some tenths of an eV. These are the figures of the magnetic order that is given, and can change much with that order. The plasma energy and colour can be far off if the moments are false.", "The lowest plasmon is taken as the first energy at which ε₁ rises through zero with an ε₂ under 2, or under 5 if that zero is sharp. The strongest peak of energy loss can lie far higher. Over 8 eV ε₁ often grazes zero, so the plasmon can be many eV wide, and another zero could have counted. Its energy hasn't been tested against measurement.", "The remaining notes are on the crystal's structure and ground state.", "r²SCAN can give a metal moments that are too large, or that the real one lacks, and can choose the wrong order."], "structure": {"cell": {"a": 3.237, "c": 6.54}, "sites": [["Sc", "1a", 0, 0, 0], ["Zr", "1b", 0, 0, 0.5], ["Cu", "2h", 0.5, 0.5, 0.2461]], "relaxed_in": "r²SCAN", "starting_structure": "a calculated one from the Alexandria database"}, "values": {"unscreened_plasma_energy_of_free_electrons_eV": 3.82, "least_unscreened_plasma_energy_over_polarisations_eV": 3.08, "polarisation_of_plasmon_and_onset": "across c", "lowest_plasmon_eV": 13.33, "interband_onset_eV": null, "reflectance_percent": {"450 nm": 34, "550 nm": 46, "633 nm": 51, "650 nm": 52}, "permittivity_at_633_nm": {"ε1": -3.1, "ε2": 11}, "dip_in_reflectance": {"wavelength_nm": 440, "reflectance_percent": 34}, "interband_ε2": {"0.5 eV": 81, "0.75 eV": 60, "1 eV": 31, "1.25 eV": 17, "1.5 eV": 15, "2 eV": 11, "3 eV": 8.6, "5 eV": 7.6}, "plasmonic_quality_−ε1/ε2_at_633_nm": 0.29, "colour_CIELAB": {"L*": 73, "a*": 0, "b*": 12, "C*": 12}, "sunlight_absorbed_by_an_opaque_piece_percent": 41, "daylight_through_a_10_nm_film_percent": 40, "width_of_hyperbolic_range_eV": 0.0, "absorption_of_a_small_sphere_in_water_um2_per_um3": {"400 to 700 nm": 23, "700 to 1350 nm": 6.9}, "mean_interband_ε2_from_800_to_2500_nm": 38}, "ground_state": {"method": "r²SCAN", "program": "dft", "energy_above_hull_meV_per_atom": 36, "magnetic_order": "antiferromagnetic"}, "notes_on_the_results": {"notes": ["The free electrons' plasma energy is 3.82 eV (4.1 across c and 3.1 along c). The plasmon is given for light polarised across c, where the crystal conducts best. That polarisation's ε₁ first rises through zero at 2.55 eV, but with an ε₂ of 8.4 that is too damped to count as a plasmon. The lowest zero that is sharp, or has little loss, is the plasmon at 13.33 eV.", "Up to 8 eV, the mean ε₂ of the transitions between bands has local peaks of 11 at 3.8 eV and 10 at 5.4 eV. For light polarised across c, the ε₂ of the transitions between bands is already over 1 at 0.3 eV, the lowest energy that is looked at, so no onset is given. A clear window, in which it stays under 1 just above the plasmon, is looked for only where the plasmon lies under 5 eV.", "Between 0.5 and 5 eV, a small sphere of it in water absorbs with its most prominent peak at 4.72 eV, where its cross-section for each volume is 55 μm² per μm³ and ε is 0.02 + 7.4i for the polarisation that absorbs most. The sphere's plasmon needs ε₁ near −3.5 and a small ε₂.", "The remaining notes are on the crystal's structure and ground state.", "The crystal's relaxation began in space group Pmmm with 4 atoms in the primitive cell, and ended within 0.03 Å of the higher symmetry of space group P4/mmm."]}, "run_times": {"this_property": ["r²SCAN single point with independent-particle optics (8 atoms, 1,536 k-points, 768-point k-mesh for the optics, 125 bands, k·p interpolation between the k-points, spin-polarised): 77 s on 16 vCPUs (AMD EPYC)."]}}